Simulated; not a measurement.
{"formula": "CuAgAl", "space_group": "C2/m", "property": "Bader charges", "method": {"name": "r²SCAN, with Bader's analysis of the density", "program": "our DFT code", "known_error": "In our tests on over 100 crystals, our DFT code's and VASP's mean charges of an element differed by 0.01 e in the median, and by about 0.3 e at most, in perchlorates, where our DFT code's match a calculation with all the electrons."}, "notes": ["A Bader charge is not an oxidation state: in a salt it's usually smaller, and in an alloy it also counts how the atoms share the space.", "Our own script averages the atoms' charges, and gives any maximum of the density on a bond between two like atoms of a non-metal or metalloid to those atoms.", "Electrons between the atoms, as in an electride, count as an atom's unless the density has a maximum there."], "structure": {"cell": {"a": 10.002, "b": 3.065, "c": 5.972, "beta": 108.42}, "sites": [["Cu", "4i", 0.0087, 0, 0.2862], ["Ag", "4i", 0.3475, 0, 0.9227], ["Al", "4i", 0.34, 0, 0.4043]], "relaxed_in": "r²SCAN", "starting_structure": "a calculated one from the Alexandria database"}, "values": {"mean_charges_e": {"Cu": -0.77, "Ag": -0.45, "Al": 1.22}, "mean_basin_volumes_Å3": {"Cu": 15.5, "Ag": 18.0, "Al": 9.9}}, "ground_state": {"method": "r²SCAN", "program": "our DFT code", "energy_above_hull_meV_per_atom": 84, "magnetic_order": "none"}, "run_times": {"this_property": ["Our DFT code, r²SCAN single point with Bader charges (6 atoms, 1,125 k-points): 63 s on 4 vCPUs (Intel Xeon)."]}}